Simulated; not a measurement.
{"formula": "SrF2", "space_group": "Fm-3m", "property": "infrared spectrum", "method": {"name": "r²SCAN, from the harmonic vibrations at Γ and the Born charges", "program": "dft", "known_error": "In our tests of r²SCAN on 200 measured infrared and Raman lines of 41 crystals, half of the frequencies were within 1.6% and nine in ten within 7%, soft ones worst, but no intensity was compared with a measurement."}, "notes": ["By symmetry, the optical modes are T2g, seen in Raman spectra alone; and T1u, seen in infrared spectra alone.", "The lines are at their harmonic, transverse frequencies. Stability away from Γ wasn't calculated. Intensities are areas, averaged over directions and for a mole of the formula as it's written. A relative one has the largest as 100, and is null where symmetry forbids the line. Only the main shares of the kinetic energy are given.", "The remaining notes are on the crystal's structure and ground state.", "The gap of a halide in r²SCAN is typically 25 to 35% too narrow, by our tests."], "values": {"infrared_active_lines": 1, "strongest_line_cm-1": 221, "its_intensity_km_per_mol": 632, "total_intensity_km_per_mol": 632, "highest_polar_longitudinal_frequency_cm-1": 388, "lines": [{"frequency_cm-1": 221, "symmetry": "T1u", "relative_intensity": 100, "raman_active": false, "kinetic_energy": "F 70%, Sr 30%"}, {"frequency_cm-1": 288, "symmetry": "T2g", "relative_intensity": null, "raman_active": true, "kinetic_energy": "F 100%"}]}, "measured": ["Measured: zone-centre LO phonon 383 cm⁻¹ (300 K).", "Measured: zone-centre LO phonon 366 cm⁻¹ (fluorite).", "Measured: zone-centre LO phonon 391 cm⁻¹ (fluorite, single crystal, infrared)."], "structure": {"cell": {"a": 5.791}, "sites": [["Sr", "4a", 0, 0, 0], ["F", "8c", 0.25, 0.25, 0.25]], "relaxed_in": "r²SCAN", "starting_structure": "a calculated one from the Materials Project"}, "ground_state": {"method": "r²SCAN", "program": "dft", "energy_above_hull_meV_per_atom": 0, "magnetic_order": "none"}, "notes_on_the_results": {"notes": ["The Born charges, as means over directions and each element's atoms, are 2.39 for Sr and −1.20 for F. A flat surface's strongest phonon polariton, at which the permittivity is −1, lies at 344 cm⁻¹.", "The remaining notes are on the crystal's structure and ground state.", "The crystal's relaxation began in space group Pnma with 12 atoms in the primitive cell, and ended within 0.03 Å of the higher symmetry of space group Fm-3m."]}, "run_times": {"this_property": ["r²SCAN DFPT Γ-point phonons, permittivity and Born charges with their ground state (3 atoms, 6×6×6 k-mesh, further k-points of its own for the field's response): 19 s on 4 vCPUs (Intel Xeon)."]}}